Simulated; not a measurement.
{"formula": "Ca2MnAlSe5", "space_group": "Cmc2_1", "property": "lattice thermal conductivity", "of": {"temperature_K": 600}, "method": {"name": "the phonons' Boltzmann equation with three-phonon, four-phonon and isotope scattering but none by electrons or spins, and wave-like tunnelling between branches, on forces from r²SCAN", "program": "The DFT code, phono3py 4.13 and FourPhonon 1.3, with our own scripts for the force constants", "known_error": "In our tests near 300 K, some in PBEsol, crystals that were too anharmonic for this method or had imaginary modes came out at 0.3 to 4 times the measured value."}, "notes": ["The crystal is taken as perfectly ordered, and any mixing of its elements on one kind of site, as in a solid solution, would usually lower the conductivity, and greatly if their masses differ widely.", "An element's sites are numbered in the order in which the structure lists them.", "The supercells' electrons are smeared by 0.2 eV, which weakens any anomaly that comes from the Fermi surface.", "Wavevectors q are in the reciprocal axes of the conventional cell.", "The remaining notes are on the crystal's structure and ground state.", "Without a U, r²SCAN can turn an insulating sulfide or selenide with moments into a metal, as r²SCAN did GaV₄S₈ in our tests, though most such metals had no gap in HSE06 either.", "r²SCAN can give a metal moments that are too large, or that the real one lacks, and can choose the wrong order."], "caution": "Some of these results are doubtful; see the notes after them.", "values": {"conductivity_W_per_m_K": null}, "structure": {"cell": {"a": 3.89, "b": 17.545, "c": 12.613}, "sites": [["Ca", "4a", 0, 0.0999, 0], ["Ca", "4a", 0, 0.1263, 0.3391], ["Mn", "4a", 0, 0.2238, 0.6092], ["Al", "4a", 0, 0.4284, 0.2123], ["Se", "4a", 0, 0.0581, 0.6011], ["Se", "4a", 0, 0.2704, 0.9708], ["Se", "4a", 0, 0.2938, 0.2447], ["Se", "4a", 0, 0.3673, 0.6599], ["Se", "4a", 0, 0.4924, 0.3751]], "relaxed_in": "r²SCAN", "starting_structure": "a calculated one from the Alexandria database"}, "ground_state": {"method": "r²SCAN", "program": "dft", "energy_above_hull_meV_per_atom": 70, "magnetic_order": "ferromagnetic"}, "notes_on_the_results": {"notes": ["The conductivity isn't settled, since at 600 K the calculated widths of its phonons are on average 9.2% of their frequencies, and we trust this perturbation theory only up to 8%. The fitted force constants give no imaginary phonon.", "The solution itself came to 0.67 W/(m K), as a mean over directions. That and the figures below may be far off, and count as no values. In our tests, crystals that were too anharmonic mostly came out at 0.4 to 0.9 times their measured conductivities, but CuI at 4 times. The force constants were fitted to the forces in 78 randomly displaced supercells, without the long-range forces of Born charges, which need a gap.", "By direction, the solution came to 1.03 W/(m K) along a, 0.46 along b and 0.50 along c.", "The forces are those of the ferromagnetic state that was calculated, at 0 K. Heat that the spins carry is left out, and so is their scattering of phonons. That scattering would lower the lattice's part, above all where the spins are disordered. In r²SCAN the crystal has no gap, or one of under 0.1 eV. Heat that electrons carry, which is most of a good metal's, is left out, and so is their scattering of phonons. In our test, InAs, InSb and black phosphorus, whose calculated gaps are under 0.1 eV, came within 13% of their measured conductivities. Cu, TiC and θ-TaN came within 15% of the lattice's part in published calculations that have that scattering, but W was 4 times as high. Al was about 2 to 3.5 times as high as published even without it. TiN, HfN, TaC and NbC, which were checked for their high values, were 4 to 9 times as high as published lattice parts.", "The heat capacity is 1.71 MJ/(m³ K). In displacements as large as classical thermal motion's, the cubic forces are 29% of the harmonic ones. The strongest bonds set that figure, which says little of a loosely held atom. Over all the modes, most of which carry little heat, the phonons' widths are on average 9.2% of their frequencies. Four-phonon collisions make 19% of the scattering of those that carry the heat.", "Half of the heat is carried by phonons below 46 cm⁻¹, and nine tenths below 136, in a spectrum that reaches 425 and whose widest gap runs from 234 to 315. Half is carried by free paths of over 2.4 nm, in modes that hold 1.7% of the heat capacity. Half is carried by phonons that are faster than 1.7 km/s, and half by those that live longer than 1.5 ps. These medians follow whichever modes still carry the heat, so more scattering can raise them. Those figures are of the mean over directions. In the worst one, half of the heat is carried by modes that hold 0.40% of the heat capacity, and the carriers' velocities have a median component that way of 1.2 km/s, and their lifetimes a median of 2.2 ps. In the best, those are 2.5%, 1.3 km/s and 1.1 ps.", "By frequency, in steps of 25 cm⁻¹ from zero, the shares of the heat are 26, 27, 18, 11, 7, 3, 1, 2 and 2%, with 4% above 225. By branch, counted from the lowest at each wavevector, the first 6 carry 15, 19, 14, 10, 5 and 3%, and the other 48 together 35%.", "These are the 8 modes with the largest shares of the heat on this mesh of 390 wavevectors, each with its number of equivalent wavevectors, its frequency, speed and lifetime, and their joint share: branch 3 at q = (0, 0, 1/5), ×2, 20 cm⁻¹, 3.6 km/s, 12 ps, 3.1%; branch 2 at q = (1/13, 0, 1/5), ×4, 20 cm⁻¹, 2.3 km/s, 13 ps, 2.9%; branch 2 at q = (0, 1/3, 0), ×2, 15 cm⁻¹, 2.3 km/s, 19 ps, 2.6%; branch 1 at q = (1/13, 0, 0), ×2, 16 cm⁻¹, 2.4 km/s, 16 ps, 2.5%; branch 3 at q = (1/13, 0, 0), ×2, 31 cm⁻¹, 4.3 km/s, 4.6 ps, 2.3%; branch 4 at q = (1/13, 1/3, 1/5), ×8, 43 cm⁻¹, 3.3 km/s, 2.7 ps, 2.3%; branch 1 at q = (1/13, 0, 1/5), ×4, 19 cm⁻¹, 2.2 km/s, 9.9 ps, 2.0%; branch 1 at q = (0, 0, 1/5), ×2, 11 cm⁻¹, 2.0 km/s, 21 ps, 1.8%. The modes nearest Γ also stand for the longer waves that the mesh misses, so their shares, and those of the lowest frequencies, depend on the mesh. The four-phonon rates are sampled at random, so the lifetime and share of a mode that is scattered mostly that way can be far off.", "It would be 15% higher without four-phonon scattering, the same with one isotope of each element, and 2% lower by relaxation times, which treat every collision as resisting the flow. Tunnelling between modes gives 43% of it, or 0.29 W/(m K), which is left out of the shares of the heat above. Our own correction for the longest sound waves, which phono3py's mesh samples poorly, gives 7% of the conductivity. In grains of 100 nm, whose walls scatter every phonon, it is 0.63 W/(m K), or 94% as much. That includes 0.29 W/(m K) of tunnelling, which was calculated again with the walls' scattering added to the modes' widths. Of the heat in those grains, tunnelling aside, half is carried below 51 cm⁻¹ and nine tenths below 141, and the lowest three branches carry 43%. With tunnelling, the conductivity within such a grain is 0.99 W/(m K) along a, 0.45 along b and 0.47 along c. Tunnelling isn't calculated again for the mean values without four-phonon scattering and with one isotope of each element, but is held at 0.29 W/(m K).", "By the fitted force constants, the lowest optical mode at Γ is 36 cm⁻¹, with 70% of its kinetic energy on Se (21% on Se4 and 14% on Se1), 14% on Mn and 12% on Ca; and the lowest mode of the waves that double the cell, at q = (0, 0, 1/2), is 25 cm⁻¹, moving the atoms mostly along b, with 71% of its kinetic energy on Se (16% on Se1 and 15% on Se4), 14% on Ca and 10% on Mn. Under 40 cm⁻¹ the fit can be off by tens of cm⁻¹, and can hide a weak instability. A mode can be low because its atoms are heavy, so these shares needn't show which atom is held most loosely.", "At 600 K its phonons are strongly damped. Heat then also shifts their frequencies, which is left out, and can change the value by a third or more.", "A separate calculation of its harmonic spectrum, by frozen waves, found no imaginary mode at its own wavevectors."]}, "run_times": {"this_property": ["Drawing of randomly displaced supercells: 2 s on 4 vCPUs (AMD EPYC).", "r²SCAN single point, 82 runs (spin-polarised): from 44 s (54 atoms, 14 k-points) to 5.0 min (90 atoms, 12 k-points) on 16 vCPUs, summing to 2.3 h.", "phono3py and FourPhonon, phonon Boltzmann transport with three-phonon scattering and randomly sampled four-phonon processes, after a fit of force constants to given forces (18 atoms, 390 three-phonon q-points): 4.5 min on 16 vCPUs (Intel Xeon).", "Together these used 37 vCPU-hours."]}}